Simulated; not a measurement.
{"formula": "Cr2Pt9Ga", "space_group": "P4/mmm", "property": "Bader charges", "method": {"name": "r²SCAN, with Bader's analysis of the density", "program": "our DFT code", "known_error": "In our tests on over 100 crystals, our DFT code's and VASP's mean charges of an element differed by 0.01 e in the median, and by about 0.3 e at most, in perchlorates, where our DFT code's match a calculation with all the electrons."}, "notes": ["Sites are numbered by element in the order of the structure's list, and are given only where an element's atoms differ by 0.05 e or more.", "A Bader charge is not an oxidation state: in a salt it's usually smaller, and in an alloy it also counts how the atoms share the space.", "Our own script averages the atoms' charges, and gives any maximum of the density on a bond between two like atoms of a non-metal or metalloid to those atoms.", "Electrons between the atoms, as in an electride, count as an atom's unless the density has a maximum there.", "The values leave out spin–orbit coupling.", "The remaining notes are on the crystal's structure and ground state.", "r²SCAN puts the magnetic metals Cr, Fe and Co too low in energy beside many of their compounds, so one that has been made can seem unstable, most of all where that element is among its competing phases.", "r²SCAN can give a metal moments that are too large, or that the real one lacks, and can choose the wrong order."], "structure": {"cell": {"a": 3.9, "c": 11.71}, "sites": [["Cr", "2g", 0, 0, 0.3354], ["Pt", "1c", 0.5, 0.5, 0], ["Pt", "2e", 0, 0.5, 0.5], ["Pt", "2h", 0.5, 0.5, 0.3328], ["Pt", "4i", 0, 0.5, 0.1675], ["Ga", "1a", 0, 0, 0]], "relaxed_in": "r²SCAN", "starting_structure": "a calculated one from the Alexandria database"}, "values": {"mean_charges_e": {"Cr": 1.19, "Pt": -0.38, "Ga": 0.99}, "charges_of_unlike_sites_e": {"Pt1": -0.35, "Pt2": -0.41, "Pt3": -0.39, "Pt4": -0.36}, "mean_basin_volumes_Å3": {"Cr": 9.4, "Pt": 16.6, "Ga": 10.3}}, "ground_state": {"method": "r²SCAN", "program": "our DFT code", "energy_above_hull_meV_per_atom": 6, "magnetic_order": "ferromagnetic"}, "run_times": {"this_property": ["Our DFT code, r²SCAN single point with Bader charges (12 atoms, 1,024 k-points, spin-polarised): 50 s on 16 vCPUs (AMD EPYC)."]}}